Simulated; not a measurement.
{"material": "amorphous Nb₀.₇Y₀.₃O₂.₂ on InGaAs₂", "family": "amorphous insulators on silicon, germanium and other cubic channels", "design": {"channel": "InGaAs2", "host": "Nb", "guest": "Y", "share": 0.3, "nitrogen": 0}, "what": "one cell of amorphous Nb₀.₇Y₀.₃O₂.₂", "formula": "Nb21Y9O66", "method": "Quenched from the melt with the learned potential PET-MAD, which also gave the vibrations, and relaxed with its cell in r²SCAN (our DFT code). The gap with vibrations is from one snapshot, so its difference from the gap at rest is noisy. A gap is at Γ. It passes over one filled level for every 20 anions, and up to as many empty ones that are spread over fewer than ten atoms. Our DFT code is version 0.2.0, and VASP is version 6.6.1, in our patched build r10. PET-MAD gives forces in two ways, as the gradient of its energy and by a quicker direct prediction, which needn't agree with it. This cell was quenched with the gradient, and the glasses in the method's own check against measurements with the direct forces. The optical permittivity is from r²SCAN in VASP.", "check_against_measurements": {"summary": "This method failed its check, against internal photoemission from one group on 12 channels and photoemission from seven groups on silicon. Between channels, a change in the insulator's conduction edge over the channel's valence edge was 0.68 eV off (root mean square), where 0.5 was allowed and predicting no change gives 0.70. A change of insulator was 0.69 eV off for electrons, against 0.64, and 0.87 for holes, against 0.92. Without silica, both were about twice as far off as predicting no change. Against internal photoemission, the conduction edges of insulators other than silica lay 0.5 eV too low on silicon, on average, and 0.5 eV too high on germanium. Barriers for holes were 0.7 eV too high on average, and Al₂O₃'s and HfO₂'s on silicon 0.9 to 2.3 eV too high. Nine of the alloy channels weren't compared, SiGe among them. The channel's gap, which the barrier for electrons subtracts, is unchecked, as are the density, the permittivity and the bonds.", "properties": {}}, "caveats": ["By our own rule, a cell is partly crystallised if its cations' strongest Bragg peak is over half a perfect crystal's. Glassy ones have 0.15 to 0.4 of it, and some lie between.", "The hybrid's gaps of these glasses can miss those of real films by about 2 eV either way. Silica's is 9.9 eV against a measured 8.9 (Afanas'ev and Stesmans, 2000)."], "quench_ps": 14.4, "partly_crystallised": false, "density_g_cm3": 4.375, "optical_permittivity_zz": 4.098, "gap_ev": {"r2scan": 3.803, "hse06": 4.861, "dielectric_dependent_pbe0": 5.574, "dielectric_dependent_pbe0_with_vibrations": 5.389}, "cations": {"Nb": {"anions_around": 5.429, "median_bond_angstrom": 1.942}, "Y": {"anions_around": 6.778, "median_bond_angstrom": 2.298}}, "largest_force_left_ev_angstrom": 0.02, "structure_from_learned_potential": {"lattice_angstrom": [[11.332, 0.0, 0.0], [0.0, 11.332, 0.0], [0.0, 0.0, 11.332]], "sites_fractional": [["O", 0.6273, 0.8124, 0.7286], ["O", 0.7038, 0.9568, 0.2565], ["Nb", 0.2602, 0.3859, 0.771], ["Nb", 0.2753, 0.419, 0.2706], ["O", 0.5832, 0.5755, 0.8045], ["O", 0.2123, 0.0002, 0.8835], ["O", 0.3293, 0.0793, 0.4314], ["O", 0.3666, 0.7038, 0.2244], ["Nb", 0.2939, 0.2241, 0.5131], ["Nb", 0.9215, 0.3055, 0.8208], ["O", 0.8445, 0.878, 0.6355], ["Y", 0.0853, 0.4995, 0.0538], ["O", 0.5715, 0.4849, 0.3811], ["Nb", 0.6649, 0.6054, 0.9354], ["O", 0.671, 0.2745, 0.4738], ["O", 0.294, 0.9533, 0.6494], ["Nb", 0.8752, 0.972, 0.7672], ["O", 0.7107, 0.8456, 0.4458], ["O", 0.0356, 0.32, 0.6908], ["O", 0.6117, 0.7655, 0.9929], ["Y", 0.2838, 0.8902, 0.4604], ["O", 0.7765, 0.2476, 0.9148], ["O", 0.8254, 0.6347, 0.6449], ["Nb", 0.7685, 0.7906, 0.2874], ["Y", 0.458, 0.6878, 0.7005], ["O", 0.888, 0.693, 0.3597], ["Nb", 0.0453, 0.6435, 0.3249], ["O", 0.7321, 0.0662, 0.7577], ["O", 0.226, 0.2075, 0.8197], ["O", 0.0432, 0.6717, 0.1606], ["O", 0.391, 0.3785, 0.8783], ["O", 0.0295, 0.0213, 0.0422], ["Nb", 0.5707, 0.3323, 0.3509], ["Nb", 0.5907, 0.988, 0.3819], ["Y", 0.2172, 0.5745, 0.5504], ["O", 0.839, 0.1878, 0.1356], ["O", 0.8217, 0.2868, 0.6718], ["Nb", 0.3185, 0.0592, 0.767], ["O", 0.9965, 0.8199, 0.7963], ["O", 0.8524, 0.9284, 0.9222], ["Y", 0.3452, 0.1307, 0.2454], ["Y", 0.0136, 0.816, 0.0167], ["Nb", 0.5253, 0.8925, 0.9366], ["Nb", 0.3156, 0.8348, 0.1485], ["O", 0.2408, 0.1665, 0.081], ["O", 0.0352, 0.6376, 0.9305], ["O", 0.7248, 0.464, 0.9941], ["O", 0.1563, 0.4418, 0.8716], ["O", 0.6796, 0.3478, 0.2193], ["O", 0.2596, 0.9447, 0.2568], ["O", 0.0232, 0.2613, 0.9492], ["O", 0.1291, 0.4916, 0.2501], ["O", 0.4323, 0.3327, 0.2086], ["O", 0.9056, 0.4629, 0.8174], ["Y", 0.8067, 0.0118, 0.09], ["Nb", 0.1334, 0.1263, 0.969], ["O", 0.5141, 0.5338, 0.0402], ["O", 0.046, 0.5334, 0.4526], ["Y", 0.9254, 0.4681, 0.5863], ["O", 0.5883, 0.6698, 0.5485], ["O", 0.5374, 0.1215, 0.3009], ["O", 0.6047, 0.0499, 0.5352], ["O", 0.3672, 0.1844, 0.6531], ["O", 0.6446, 0.0263, 0.9751], ["O", 0.3228, 0.5387, 0.7134], ["O", 0.351, 0.7195, 0.5346], ["O", 0.1325, 0.1421, 0.5323], ["O", 0.8462, 0.0991, 0.5455], ["O", 0.9499, 0.3108, 0.4701], ["O", 0.2279, 0.2733, 0.329], ["O", 0.5954, 0.2348, 0.7299], ["O", 0.6464, 0.6984, 0.2539], ["O", 0.9743, 0.1055, 0.7558], ["O", 0.4381, 0.9285, 0.0748], ["O", 0.922, 0.423, 0.1263], ["Nb", 0.4398, 0.3963, 0.0357], ["Nb", 0.7912, 0.3378, 0.0977], ["O", 0.281, 0.4425, 0.0925], ["O", 0.8058, 0.673, 0.8823], ["O", 0.8639, 0.8341, 0.1543], ["Nb", 0.9833, 0.197, 0.5741], ["O", 0.4277, 0.2957, 0.4389], ["Nb", 0.6227, 0.1695, 0.8796], ["Nb", 0.7021, 0.1729, 0.6058], ["O", 0.3281, 0.5205, 0.3857], ["Nb", 0.7182, 0.761, 0.6062], ["O", 0.4177, 0.8165, 0.8462], ["O", 0.0576, 0.5897, 0.6765], ["O", 0.4722, 0.0522, 0.8406], ["O", 0.2327, 0.3707, 0.5898], ["Nb", 0.9567, 0.6617, 0.7888], ["O", 0.2041, 0.8021, 0.0417], ["O", 0.5511, 0.2619, 0.9986], ["O", 0.4712, 0.8775, 0.3804], ["Y", 0.4842, 0.6605, 0.3799], ["O", 0.1474, 0.7463, 0.3982]]}, "structure_after_r2scan": {"lattice_angstrom": [[11.469, -0.117, 0.049], [-0.117, 11.171, 0.023], [0.049, 0.023, 11.28]], "sites_fractional": [["O", 0.6298, 0.8129, 0.7234], ["O", 0.7078, 0.9567, 0.2558], ["Nb", 0.2627, 0.3863, 0.7695], ["Nb", 0.2726, 0.4182, 0.2688], ["O", 0.5789, 0.5731, 0.8012], ["O", 0.214, 0.9983, 0.895], ["O", 0.3317, 0.0774, 0.4351], ["O", 0.3662, 0.6983, 0.2216], ["Nb", 0.2949, 0.2233, 0.5164], ["Nb", 0.9259, 0.3035, 0.8238], ["O", 0.8501, 0.8668, 0.639], ["Y", 0.085, 0.5, 0.0503], ["O", 0.5674, 0.4847, 0.379], ["Nb", 0.6615, 0.6072, 0.9301], ["O", 0.6759, 0.275, 0.4712], ["O", 0.2901, 0.9548, 0.6549], ["Nb", 0.8692, 0.9729, 0.7652], ["O", 0.7133, 0.8445, 0.4454], ["O", 0.0374, 0.3215, 0.6897], ["O", 0.6085, 0.7672, 0.9904], ["Y", 0.2818, 0.8888, 0.4631], ["O", 0.7788, 0.2478, 0.9152], ["O", 0.8239, 0.6279, 0.6406], ["Nb", 0.7714, 0.7876, 0.2862], ["Y", 0.4577, 0.6902, 0.6998], ["O", 0.8888, 0.6899, 0.3592], ["Nb", 0.0445, 0.6406, 0.3252], ["O", 0.7281, 0.0642, 0.7574], ["O", 0.2197, 0.2036, 0.8238], ["O", 0.0446, 0.6727, 0.1613], ["O", 0.3897, 0.3742, 0.8781], ["O", 0.0249, 0.0243, 0.044], ["Nb", 0.5706, 0.3303, 0.3502], ["Nb", 0.5938, 0.9868, 0.38], ["Y", 0.2152, 0.5756, 0.5493], ["O", 0.8364, 0.1927, 0.1382], ["O", 0.8262, 0.2868, 0.6702], ["Nb", 0.3179, 0.0582, 0.7745], ["O", 0.0014, 0.8271, 0.8001], ["O", 0.8486, 0.9278, 0.9197], ["Y", 0.3476, 0.1288, 0.2479], ["Y", 0.0168, 0.8179, 0.0154], ["Nb", 0.5251, 0.8972, 0.9392], ["Nb", 0.3133, 0.8306, 0.1488], ["O", 0.2398, 0.1693, 0.0869], ["O", 0.0238, 0.6372, 0.9288], ["O", 0.7211, 0.4662, 0.9897], ["O", 0.1612, 0.4455, 0.8695], ["O", 0.6762, 0.3511, 0.217], ["O", 0.2588, 0.9403, 0.2589], ["O", 0.0262, 0.2679, 0.954], ["O", 0.1278, 0.4884, 0.2483], ["O", 0.4304, 0.3317, 0.2094], ["O", 0.9076, 0.4618, 0.816], ["Y", 0.8097, 0.0138, 0.0887], ["Nb", 0.1345, 0.1298, 0.9739], ["O", 0.5117, 0.5359, 0.0392], ["O", 0.0478, 0.5275, 0.4517], ["Y", 0.9248, 0.4656, 0.5868], ["O", 0.5862, 0.6652, 0.5474], ["O", 0.5398, 0.1228, 0.3019], ["O", 0.6095, 0.0478, 0.5339], ["O", 0.3627, 0.1904, 0.6618], ["O", 0.6454, 0.0282, 0.9766], ["O", 0.3229, 0.5409, 0.7124], ["O", 0.3526, 0.7206, 0.5338], ["O", 0.1343, 0.1391, 0.5352], ["O", 0.8489, 0.0922, 0.5536], ["O", 0.9527, 0.3046, 0.4682], ["O", 0.2305, 0.2697, 0.3331], ["O", 0.601, 0.2383, 0.7269], ["O", 0.6491, 0.6951, 0.252], ["O", 0.97, 0.1099, 0.7612], ["O", 0.4361, 0.9295, 0.0773], ["O", 0.9175, 0.432, 0.1237], ["Nb", 0.4387, 0.3955, 0.036], ["Nb", 0.7887, 0.3423, 0.0959], ["O", 0.2811, 0.4411, 0.0912], ["O", 0.8002, 0.6765, 0.8713], ["O", 0.8655, 0.8329, 0.1524], ["Nb", 0.9869, 0.1945, 0.5755], ["O", 0.43, 0.2928, 0.4423], ["Nb", 0.6226, 0.1726, 0.8786], ["Nb", 0.7068, 0.1746, 0.6038], ["O", 0.3266, 0.5191, 0.3848], ["Nb", 0.7177, 0.7549, 0.6029], ["O", 0.4194, 0.827, 0.8413], ["O", 0.0554, 0.5968, 0.674], ["O", 0.4727, 0.0607, 0.8456], ["O", 0.2336, 0.3718, 0.5886], ["Nb", 0.9532, 0.6685, 0.7843], ["O", 0.2059, 0.7943, 0.0397], ["O", 0.5534, 0.2651, 0.9978], ["O", 0.4725, 0.8767, 0.3777], ["Y", 0.4828, 0.6605, 0.3783], ["O", 0.1476, 0.7435, 0.4003]]}, "run_times": ["r²SCAN and HSE06 on the channel's crystal in our DFT code (8 atoms): 279 s on 16 vCPUs (AMD EPYC).", "melt and quench of the insulator on the channel with PET-MAD, 10 runs (228 atoms): 1,077 to 1,398 s each on 16 vCPUs (AMD EPYC).", "r²SCAN relaxation of the stack in our DFT code, 10 runs (228 atoms): 304 to 681 s each on 16 vCPUs (AMD EPYC, Intel Xeon).", "melt, quench and vibrations of the glass with PET-MAD, on its energy's gradient, 6 runs (96 atoms): 3,124 to 3,874 s each on 4 vCPUs (AMD EPYC).", "r²SCAN relaxation of the glass in our DFT code, 6 runs (96 atoms): 158 to 587 s each on 16 vCPUs (AMD EPYC).", "levels of the glass in our DFT code, once with HSE06 and twice with dielectric-dependent PBE0, 6 runs (96 atoms): 201 to 412 s each on 16 vCPUs (AMD EPYC, Intel Xeon)."]}